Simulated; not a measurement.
{"formula": "Ni2ScGeO6", "space_group": "P1", "property": "effective masses", "method": {"name": "r²SCAN+U without spin–orbit coupling or phonons, as the bare bands' conductivity masses, averaged over each edge's carriers at 300 K", "program": "The DFT code and BoltzTraP2 26.3.1"}, "notes": ["A carrier's mass is the harmonic mean over directions.", "The distance to the next band is the least at one k-point, among the states within 0.1 eV of the edge.", "The moments are held in their order, which a real crystal may have lost at 300 K. Another order, even of nearly the same energy, can halve or double a heavy mass.", "Values are capped at 50 mₑ. A heavier mass is only rough, and the interpolation's noise can make it far too light.", "These masses can depend strongly on the U, and with the same U two codes differed by a quarter in one of our tests. Real carriers in such a crystal may hop as small polarons, which are left out.", "The remaining notes are on the crystal's structure and ground state.", "In our tests on oxides of divalent Mn or Ni, the gap in r²SCAN with a U was mostly too narrow, by up to 1.8 eV.", "r²SCAN+U can choose the wrong magnetic order, or give one to a crystal that really has none."], "caution": "Some of these results are doubtful; see the notes after them.", "values": {"electron_mass_mₑ": 3.8, "electron_masses_by_direction_mₑ": {"at 6° from c": 1.5, "at 7° from a": 11, "at 3° from the normal to the ac plane": "over 50"}, "electron_density_of_states_mass_mₑ": 7.0, "effective_density_of_conduction_states_at_300_K_per_cm3": 4.6e+20, "distance_to_the_next_conduction_band_of_its_spin_eV": 1.74, "hole_mass_mₑ": 8.4, "hole_masses_by_direction_mₑ": {"at 5° from [10−1]": 6.0, "at 9° from [101]": 9.0, "at 2° from the normal to the ac plane": 13}, "hole_density_of_states_mass_mₑ": 7.9, "effective_density_of_valence_states_at_300_K_per_cm3": 5.6e+20, "distance_to_the_next_valence_band_of_its_spin_eV": 0.22}, "structure": {"cell": {"a": 4.94, "b": 4.993, "c": 5.387, "alpha": 62.63, "beta": 89.63, "gamma": 61.44}, "sites": [["Ni", "1a", 0, 0, 0], ["Ni", "1a", 0.492, 0.0223, 0.4677], ["Sc", "1a", 0.2066, 0.593, 0.602], ["Ge", "1a", 0.6921, 0.6135, 0.0699], ["O", "1a", 0.0673, 0.1473, 0.2574], ["O", "1a", 0.2956, 0.0891, 0.8007], ["O", "1a", 0.4265, 0.5084, 0.278], ["O", "1a", 0.6099, 0.5132, 0.7896], ["O", "1a", 0.7929, 0.8022, 0.2616], ["O", "1a", 0.8926, 0.8209, 0.7993]], "relaxed_in": "r²SCAN+U (U = 2.4 eV on Ni)", "starting_structure": "a calculated one from the Alexandria database"}, "ground_state": {"method": "r²SCAN+U", "program": "dft", "energy_above_hull_meV_per_atom": 70, "magnetic_order": "antiferromagnetic"}, "notes_on_the_results": {"notes": ["Electrons: 1.47 mₑ at 6° from c, 11.0 at 7° from a and 68 at 3° from the normal to the ac plane, with a harmonic mean of 3.82. Their density-of-states mass, with all bands and valleys, is 7.00 mₑ. At the edge's own wavevector, the next band of its spin lies 1.93 eV higher. Among the states within 0.1 eV of the edge, that vertical distance falls to about 1.74 eV.", "The gap of these bands, 0.77 eV, is well under HSE06's, 2.16, but HSE06 can overstate the gaps of such compounds, so either may be the nearer.", "The magnetic cell is twice as large as the crystal's primitive cell. That folds the bands, so the next band can be the same one, brought from another wavevector."], "on_the_method": {"known_error": "We have no test on magnets or on bands as narrow as its electrons' and holes', whose masses depend strongly on the functional and the U, and whose real carriers often hop as small polarons."}}, "run_times": {"this_property": ["r²SCAN+U single point with band energies, 6 runs (20 atoms, 192 k-points, spin-polarised): from 29 s (bands at 1 k-point) to 92 s (bands at 267 k-points) on 16 vCPUs (AMD EPYC), summing to 7.4 min.", "BoltzTraP2, band interpolation and Boltzmann transport (20 atoms, 8 bands, 669 irreducible k-points): 12 s on 4 vCPUs (Intel Xeon).", "Together these used 2.0 vCPU-hours."]}}